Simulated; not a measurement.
{"formula": "Cu2ZnSiTeS3", "space_group": "Cm", "property": "phonon spectrum", "method": {"name": "harmonic phonons by finite displacements in r²SCAN", "program": "The DFT code for the forces and phonopy 4.13 for the dynamical matrices, with our own scripts for the force constants, their interpolation and the sums", "known_error": "In our tests of r²SCAN on insulators without moments, the highest optical frequency at Γ, without any longitudinal shift, was typically 1.3% from the measured one (91 crystals) and the entropy at 298 K 1.2% (62), with nine in ten within about 6 and 4%, but one soft polar mode was 30% too low. Those tests had phonopy's usual interpolation, and not this one, which hasn't been tested against measurement. It's least sure for the softest sound waves, which it can make too stiff or too soft, and so for the displacements, above all in layers, chains or molecules."}, "notes": ["The force constants are from frozen waves at 6 distinct wavevectors, on a superlattice that is at least 10 Å across.", "The LO–TO splitting is from Born charges and ε∞ found by perturbation theory with r²SCAN.", "The optical frequencies at Γ are without the shift of the longitudinal modes.", "The sums over the modes are given whether or not the crystal survives to each temperature, and leave out anharmonicity and thermal expansion.", "An instability between the calculated wavevectors could be missed, as could a weak one to a uniform strain.", "The Debye temperature is that of a Debye spectrum with the same mean frequency, and can lie far from the usual one, which rests on the sound waves.", "Wavevectors q are in the reciprocal axes of the conventional cell.", "The values leave out spin–orbit coupling.", "The remaining notes are on the crystal's structure and ground state.", "r²SCAN puts Cu's and Ag's filled d levels too high, so such a compound's gap is typically 0.6 to 1.1 eV too narrow, and can close."], "values": {"has_imaginary_modes": false, "highest_frequency_cm-1": 501, "optical_frequencies_at_gamma_cm-1": [73, 76, 86, 99, 113, 116, 149, 168, 186, 194, 201, 258, 261, 269, 289, 295, 303, 324, 418, 443, 479], "highest_longitudinal_frequency_at_gamma_cm-1": 501, "frequencies_at_zone_boundary_cm-1": {"q = (1, 0, 0)": [53, 62, 70, 70, 75, 79, 93, 97, 143, 146, 170, 187, 188, 202, 250, 264, 280, 284, 292, 308, 324, 435, 449, 490], "q = (1, 0, 1/2)": [55, 58, 66, 67, 71, 90, 100, 103, 141, 147, 171, 189, 197, 199, 247, 257, 274, 285, 290, 299, 332, 427, 459, 488], "q = (1/2, 1/2, 1/2)": [58, 64, 71, 78, 90, 98, 103, 116, 137, 147, 167, 177, 188, 203, 255, 269, 277, 284, 290, 298, 321, 420, 458, 483], "q = (1/2, 1/2, 0)": [59, 69, 73, 78, 87, 99, 108, 112, 130, 147, 171, 173, 192, 205, 254, 264, 269, 287, 293, 301, 321, 426, 466, 472], "q = (0, 0, 1/2)": [60, 60, 72, 73, 77, 87, 96, 108, 122, 143, 168, 190, 195, 205, 259, 259, 267, 284, 292, 299, 321, 428, 452, 498]}, "dispersion_cm-1": {"(ζ, 0, 0)": {"ζ = 0": [0, 0, 0, 74, 76, 86, 99, 113, 115, 151, 168, 188, 194, 201, 261, 263, 269, 290, 295, 303, 327, 440, 443, 479], "ζ = 1/4*": [31, 35, 66, 75, 77, 85, 100, 112, 113, 151, 169, 183, 196, 203, 261, 263, 267, 290, 295, 298, 325, 439, 447, 478], "ζ = 1/2*": [49, 56, 73, 78, 82, 96, 105, 107, 122, 148, 171, 177, 196, 205, 257, 266, 268, 288, 290, 297, 324, 438, 452, 478], "ζ = 3/4*": [54, 63, 72, 76, 80, 84, 96, 99, 140, 146, 171, 182, 190, 205, 252, 265, 278, 282, 290, 303, 325, 436, 451, 485], "ζ = 1": [53, 62, 70, 70, 75, 79, 93, 97, 143, 146, 170, 187, 188, 202, 250, 264, 280, 284, 292, 308, 324, 435, 449, 490]}, "(0, ζ, 0)": {"ζ = 0": [0, 0, 0, 73, 77, 86, 99, 113, 116, 149, 173, 186, 200, 201, 258, 261, 279, 289, 295, 304, 324, 418, 472, 479], "ζ = 1/4*": [26, 35, 50, 73, 84, 86, 98, 108, 121, 150, 172, 186, 194, 201, 258, 260, 274, 291, 297, 305, 323, 418, 471, 477], "ζ = 1/2*": [46, 63, 66, 72, 82, 93, 94, 110, 128, 149, 169, 180, 192, 200, 254, 261, 273, 293, 295, 308, 322, 422, 466, 479], "ζ = 3/4*": [59, 60, 67, 74, 81, 86, 93, 100, 140, 147, 169, 180, 192, 201, 250, 263, 276, 288, 294, 308, 323, 429, 456, 486], "ζ = 1": [53, 62, 70, 70, 75, 79, 93, 97, 143, 146, 170, 187, 188, 202, 250, 264, 280, 284, 292, 308, 324, 435, 449, 490]}, "(0, 0, ζ)": {"ζ = 0": [0, 0, 0, 73, 76, 86, 99, 113, 115, 151, 168, 187, 194, 201, 258, 261, 269, 290, 296, 303, 326, 422, 443, 496], "ζ = 1/8*": [22, 23, 36, 73, 76, 85, 98, 112, 114, 151, 168, 188, 195, 200, 259, 261, 268, 290, 295, 302, 325, 423, 444, 496], "ζ = 1/4*": [42, 42, 65, 75, 76, 81, 95, 111, 112, 150, 169, 189, 198, 199, 259, 262, 266, 288, 294, 301, 323, 425, 447, 497], "ζ = 3/8*": [55, 56, 71, 73, 78, 88, 94, 109, 115, 146, 168, 190, 196, 204, 259, 260, 267, 286, 293, 300, 322, 427, 450, 498], "ζ = 1/2": [60, 60, 72, 73, 77, 87, 96, 108, 122, 143, 168, 190, 195, 205, 259, 259, 267, 284, 292, 299, 321, 428, 452, 498]}}, "density_of_states": {"bin_width_cm-1": 40, "percent_of_modes": [1, 17, 16, 8, 13, 4, 12, 13, 4, 0, 4, 5, 3]}, "mean_frequency_cm-1": 209, "mean_frequency_by_element_cm-1": {"Cu": 118, "Zn": 136, "Si": 357, "Te": 129, "S": 272}, "debye_temperature_of_the_mean_frequency_K": 402, "widest_gap_cm-1": 86, "branch_groups": [{"branches": 10, "range_cm-1": [0, 151], "kinetic_energy_percent": {"Cu": 48, "Zn": 20, "Te": 19, "S": 10}}, {"branches": 4, "range_cm-1": [167, 208], "kinetic_energy_percent": {"S": 25, "Te": 24, "Cu": 20, "Zn": 19, "Si": 13}}, {"branches": 6, "range_cm-1": [247, 308], "kinetic_energy_percent": {"S": 84}}, {"branches": 1, "range_cm-1": [319, 332], "kinetic_energy_percent": {"S": 84, "Si": 11}}, {"branches": 3, "range_cm-1": [418, 501], "kinetic_energy_percent": {"Si": 63, "S": 36}}], "zero_point_energy_meV_per_atom": 38.9, "vibrational_free_energy_meV_per_atom": {"50 K": 38, "100 K": 35, "200 K": 17, "298 K": -10, "600 K": -136, "1000 K": -361}, "vibrational_entropy_J_per_K_mol_atoms": {"50 K": 3.7, "100 K": 10.7, "200 K": 22.5, "298 K": 31.0, "600 K": 47.5, "1000 K": 60.0}, "isochoric_heat_capacity_J_per_K_mol_atoms": {"50 K": 6.8, "100 K": 13.6, "200 K": 20.1, "298 K": 22.4, "600 K": 24.3, "1000 K": 24.7}, "isochoric_specific_heat_at_298_K_J_per_g_K": 0.404, "mean_on_site_force_constant_N_per_m": {"Cu": 65, "Zn": 90, "Si": 242, "Te": 160, "S": 158}, "rms_displacement_along_one_axis_at_298_K_Å": {"Cu": 0.122, "Zn": 0.11, "Si": 0.084, "Te": 0.09, "S": 0.091}, "rms_displacement_along_one_axis_at_0_K_Å": {"Cu": 0.053, "Zn": 0.049, "Si": 0.048, "Te": 0.037, "S": 0.05}, "rms_displacement_by_axis_at_298_K_Å": {"Cu": {"a": 0.119, "b": 0.128, "c": 0.116}, "Zn": {"a": 0.103, "b": 0.113, "c": 0.108}, "Si": {"a": 0.083, "b": 0.086, "c": 0.084}, "Te": {"a": 0.087, "b": 0.096, "c": 0.092}, "S": {"a": 0.091, "b": 0.091, "c": 0.088}}}, "structure": {"cell": {"a": 7.723, "b": 7.565, "c": 6.612, "beta": 124.77}, "sites": [["Cu", "4b", 0, 0.2187, 0], ["Zn", "2a", 0.4912, 0, 0.46], ["Si", "2a", 0.9632, 0, 0.4617], ["Te", "2a", 0.3554, 0, 0.7403], ["S", "2a", 0.8618, 0, 0.7052], ["S", "4b", 0.3581, 0.2681, 0.2246]], "relaxed_in": "r²SCAN", "starting_structure": "a calculated one from the Open Quantum Materials Database"}, "ground_state": {"method": "r²SCAN", "program": "dft", "energy_above_hull_meV_per_atom": 50, "magnetic_order": "none"}, "notes_on_the_results": {"notes": ["For the interpolation, each force constant, apart from the dipoles' part, which is summed by Ewald's method, is shared among its pair's periodic images, with weights that fall as the seventh power of their distance, and the shares are then adjusted to meet Born and Huang's conditions of rotational invariance and zero stress. That leaves the modes at the superlattice's own wavevectors as they were calculated.", "The zone's boundary is listed only where a wave doubles the cell. The softest mode there has 52% of its kinetic energy on Cu and 41% on Te, and moves the atoms mostly along b. Cu moves furthest.", "The dispersion's lines are in the reciprocal axes of the conventional cell, and run from Γ up to the wave that doubles the primitive cell. A point with * is interpolated, which is least sure for the lowest branches, and can make a real mode imaginary, or an imaginary one real. At ζ = 0 the longitudinal modes have their shift for that direction."]}, "run_times": {"this_property": ["r²SCAN single point, 29 runs (8 atoms, 128 k-points): 18 to 30 s each on 4 vCPUs (AMD EPYC), summing to 11 min.", "r²SCAN single point, 92 runs (16 atoms, 64 k-points): 11 to 19 s each on 16 vCPUs (AMD EPYC), summing to 22 min.", "r²SCAN DFPT permittivity and Born charges with their ground state (8 atoms, 128 k-points, further k-points of its own for the field's response): 36 s on 16 vCPUs (AMD EPYC).", "phonopy, phonon spectrum and thermal properties from given force constants (8 atoms): 2 s on 4 vCPUs (AMD EPYC).", "phonopy, phonon spectrum and thermal properties from given force constants (8 atoms): 10 s on 1 vCPU (Intel Xeon).", "phonopy, phonon density of states from given force constants (8 atoms): 4 s on 1 vCPU (Intel Xeon).", "phonopy, phonon dispersion from given force constants (8 atoms): 1 s on 1 vCPU (Intel Xeon).", "Together these used 6.7 vCPU-hours."]}}